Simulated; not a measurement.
{"formula": "FePd3Pt12", "space_group": "P4/mmm", "property": "Bader charges", "method": {"name": "r²SCAN, with Bader's analysis of the density", "program": "our DFT code", "known_error": "In our tests on over 100 crystals, our DFT code's and VASP's mean charges of an element differed by 0.01 e in the median, and by about 0.3 e at most, in perchlorates, where our DFT code's match a calculation with all the electrons."}, "notes": ["Sites are numbered by element in the order of the structure's list, and are given only where an element's atoms differ by 0.05 e or more.", "A Bader charge is not an oxidation state: in a salt it's usually smaller, and in an alloy it also counts how the atoms share the space.", "Our own script averages the atoms' charges, and gives any maximum of the density on a bond between two like atoms of a non-metal or metalloid to those atoms.", "Electrons between the atoms, as in an electride, count as an atom's unless the density has a maximum there.", "The values leave out spin–orbit coupling.", "The remaining notes are on the crystal's structure and ground state.", "r²SCAN puts the magnetic metals Cr, Fe and Co too low in energy beside many of their compounds, so one that has been made can seem unstable, most of all where that element is among its competing phases.", "r²SCAN can give a metal moments that are too large, or that the real one lacks, and can choose the wrong order."], "structure": {"cell": {"a": 3.918, "c": 15.684}, "sites": [["Fe", "1a", 0, 0, 0], ["Pd", "1b", 0, 0, 0.5], ["Pd", "2g", 0, 0, 0.2483], ["Pt", "1c", 0.5, 0.5, 0], ["Pt", "1d", 0.5, 0.5, 0.5], ["Pt", "2h", 0.5, 0.5, 0.2475], ["Pt", "4i", 0, 0.5, 0.1201], ["Pt", "4i", 0, 0.5, 0.3745]], "relaxed_in": "r²SCAN", "starting_structure": "a calculated one from the Alexandria database"}, "values": {"mean_charges_e": {"Fe": 1.06, "Pd": 0.18, "Pt": -0.13}, "charges_of_unlike_sites_e": {"Pt1": -0.26, "Pt2": -0.06, "Pt3": -0.1, "Pt4": -0.21, "Pt5": -0.07}, "mean_basin_volumes_Å3": {"Fe": 9.3, "Pd": 13.5, "Pt": 15.9}}, "ground_state": {"method": "r²SCAN", "program": "our DFT code", "energy_above_hull_meV_per_atom": 3, "magnetic_order": "ferromagnetic"}, "run_times": {"this_property": ["Our DFT code, r²SCAN single point with Bader charges (16 atoms, 1,152 k-points, spin-polarised): 1.9 min on 16 vCPUs (AMD EPYC)."]}}